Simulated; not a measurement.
{"formula": "CaLaCo4B4", "space_group": "P4/mmm", "property": "dilute substitutional solute", "of": {"solute": "Cr"}, "method": {"name": "r²SCAN supercell, relaxed in a fixed cell and corrected for its strain", "program": "dft", "known_error": "In pure non-magnetic metals, plain r²SCAN missed 22 measured heats of solution by 0.13 eV on average and up to 0.5, 32 changes of volume by 0.6 Å³ and up to 3.8, with transition metals' the worst, and 18 bindings with a vacancy by 0.07 eV and up to 0.2, and all three heats at saturation were 0.3 to 0.7 eV too high; no compound was checked."}, "notes": ["One atom of Cr took the place of one of Co or Ca or La or B in a supercell of 80 atoms that repeats every 10.1 Å, and the atoms were relaxed in the fixed cell. Each of five unlike sites was calculated.", "An element's sites are numbered in the order in which the structure lists them.", "The remaining notes are on the crystal's structure and ground state.", "r²SCAN puts the magnetic metals Cr, Fe and Co too low in energy beside many of their compounds, so one that has been made can seem unstable, most of all where that element is among its competing phases."], "structure": {"cell": {"a": 3.567, "c": 10.045}, "sites": [["Ca", "1a", 0, 0, 0], ["La", "1d", 0.5, 0.5, 0.5], ["Co", "4i", 0, 0.5, 0.2436], ["B", "2g", 0, 0, 0.3266], ["B", "2h", 0.5, 0.5, 0.1644]], "relaxed_in": "r²SCAN", "starting_structure": "a guess, made by putting other elements into another crystal's structure, and relaxing or resizing it with learned potentials"}, "values": {"replaces": "Co", "heat_of_solution_from_its_element_eV": 1.29, "chemical_potential_of_the_replaced_atom_for_that_heat_from_its_element_eV": -0.12, "heat_of_solution_at_saturation_eV": 1.46, "change_of_volume_Å3_per_solute_atom": 4.1, "solute_moment_μB": 1.8}, "ground_state": {"method": "r²SCAN", "program": "dft", "energy_above_hull_meV_per_atom": 3, "magnetic_order": "none"}, "notes_on_the_results": {"notes": ["Its heat of solution on Co is 1.29 eV, counted from antiferromagnetic bcc Cr (space group Im-3m). That is for the growth of the host that favours the solute most, with a chemical potential, counted from the element at 0 K, of −0.12 eV for Co, in equilibrium with solid CaCo₂B₂ from OQMD, solid LaCo₂B₂ from the Materials Project, solid CaCoB from OQMD and solid La₂CoB₁₀ from Alexandria. The heat would be 2.06 eV on Ca, 2.24 eV on La, 2.24 eV on B2 and 2.54 eV on B1, in the growth that favours each. So those differences needn't be site preferences. The Cr prefers the site of Co to that of Ca by 1.00 eV where the host is grown poorest in Co, the site of Co to that of Ca by 0.66 eV where it is poorest in Ca or La, and the site of Co to that of B2 by 0.83 eV where it is poorest in B. At saturation the heat on Co is 1.46 eV, with chemical potentials, counted from the elements at 0 K, of −0.05 eV for Cr and 0.00 eV for Co, in equilibrium with solid CaCo₂B₂ from OQMD, solid CrB from the Materials Project and solid CaCoB from OQMD. That heat depends on how stable solid CaCo₂B₂ and solid CaCoB really are, for which only a predicted structure was used. The higher the heat at saturation, the less dissolves. r²SCAN puts the magnetic metal Cr too low in energy beside many of its compounds, so a heat that is counted from it may be some tenths of an eV too high, above all where the solute loses its moment.", "With the Cr on Co, relaxing moves the nearest atoms: 4 B by 0.09 Å outwards. The Cr stays on the site, and as nearest neighbours has 4 B at 2.05 Å. By the cell's stress and the host's bulk modulus, each atom of Cr would swell the crystal by 4.1 Å³, or 32% of a mean atom's volume. The Cr has a moment of 1.81 μB. A real solute's may fluctuate or be screened, which this calculation can't show, and its size and heat depend on it. The cell has a net moment of 2.83 μB, along the solute's. The host's largest moments, up to 0.19 μB, are on 4 Co at 2.5 Å from the solute's site.", "On Ca the Cr would change the volume by −7.1 Å³, has a moment of 3.91 μB, and has 8 Co at 2.98 Å, 10 B at 2.98 to 3.27 Å and 4 Ca at 3.52 Å. On La it would change the volume by −5.3 Å³, has a moment of 4.02 μB, and has 10 B at 3.06 to 3.38 Å, 8 Co at 3.09 Å and 4 La at 3.47 Å. On B2 it would change the volume by +6.9 Å³, ends 0.80 Å off the site, has a moment of 2.96 μB, and has 1 B at 2.30 Å and 4 Co at 2.42 Å. On B1 it would change the volume by +7.1 Å³, ends 0.69 Å off the site, has a moment of 2.71 μB, and has 4 Co at 2.39 Å, 1 B at 2.58 Å and 4 La at 2.86 Å.", "No site between the atoms was calculated. Each cell was relaxed again after the Cr had been pushed 0.3 Å off its place, so that no symmetry could hold it. That gained no more than 0.02 eV. A lower form may still have been missed. Zero-point motion and the entropy of vibrations are left out."]}, "run_times": {"this_property": ["Choice of a supercell: 2 s on 16 vCPUs (AMD EPYC).", "r²SCAN single point, 3 runs (10 atoms, 1,176 k-points): 22 to 33 s each on 4 vCPUs (Intel Xeon), summing to 77 s.", "r²SCAN single point, 10 runs (80 atoms, spin-polarised): from 33 s (16 k-points) to 11 min (147 k-points) on 16 vCPUs, summing to 35 min.", "r²SCAN relaxation in a fixed cell, 20 runs (80 atoms, 16 k-points): from 25 s (4 steps) to 6.3 min (spin-polarised, 4 steps) on 16 vCPUs (Intel Xeon), summing to 45 min.", "Together these used 21 vCPU-hours.", "Its runs, timed or not, include those on the perfect crystal, but not any shared ones behind its elements' energies and its competing phases."]}}